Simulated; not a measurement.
{"formula": "MgNiPt2", "space_group": "P4/mmm", "property": "magnetic moments under pressure", "method": {"name": "r²SCAN, from cells of slightly less and more volume with the shape and atoms relaxed, at 0 K", "program": "dft", "known_error": "In our tests of r²SCAN on three strongly magnetic metals, the net moment's fall with pressure was within 12% of the measured one in two of them, but three times too small in YFe₂, and in 29 crystals whose d ln m/d ln V was 1 or more, another meta-GGA found no magnetic order in half, and typically differed by a factor of two in the rest."}, "notes": ["The values leave out spin–orbit coupling.", "The remaining notes are on the crystal's structure and ground state.", "r²SCAN can give a metal moments that are too large, or that the real one lacks, and can choose the wrong order."], "structure": {"cell": {"a": 3.938, "c": 3.644}, "sites": [["Mg", "1a", 0, 0, 0], ["Ni", "1c", 0.5, 0.5, 0], ["Pt", "2e", 0, 0.5, 0.5]], "relaxed_in": "r²SCAN", "starting_structure": "a calculated one from the Alexandria database"}, "values": {"log_moment_slope_with_log_volume": 0.71, "hydrostatic_bulk_modulus_GPa": 181}, "ground_state": {"method": "r²SCAN", "program": "dft", "energy_above_hull_meV_per_atom": 19, "magnetic_order": "ferromagnetic"}, "notes_on_the_results": {"notes": ["With 2% less and more volume (steps of 0.02 in ln V), and the shape and atoms relaxed, in the same magnetic order, the pressure changes by +3.80 and −3.44 GPa, which is a bulk modulus of 181 GPa. Each 1% of volume changes a by 0.29% and c by 0.42%.", "The integral of the spin density's size, which is 0.35 μB per atom, changes by −1.46% when squeezed and by +1.40% when stretched, so d ln m/d ln V is 0.71. The net moment changes by −0.014 and +0.014 μB per formula unit."]}, "run_times": {"this_property": ["r²SCAN relaxation in a fixed cell, 7 runs (4 atoms, 3,718 k-points, spin-polarised, 1 step): 10 to 14 s each on 16 vCPUs, summing to 82 s."]}}